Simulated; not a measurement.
{"formula": "CaYIr", "space_group": "F-43m", "property": "band gap", "method": {"name": "HSE06, without phonons or spin–orbit coupling, but for the values that name the coupling", "program": "dft", "known_error": "In our tests HSE06 closed several narrow gaps, of up to 0.3 eV, and an optical one of 0.75 eV. A zero can also be false where the real crystal has a lower symmetry."}, "notes": ["The change that spin–orbit coupling makes to the gap is from HSE06 made self-consistent with it.", "A gap that the coupling opens usually lies between inverted bands.", "The remaining notes are on the crystal's structure and ground state.", "The ground state's two gaps alone don't show whether spin–orbit coupling has inverted the bands."], "caution": "The crystal's structure or ground state is in some doubt; see the notes after the results.", "values": {"band_gap_eV": 0.0, "band_gap_with_spin_orbit_eV": 0.09}, "structure": {"cell": {"a": 6.785}, "sites": [["Ca", "4a", 0, 0, 0], ["Y", "4b", 0.5, 0.5, 0.5], ["Ir", "4c", 0.25, 0.25, 0.25]], "relaxed_in": "r²SCAN", "starting_structure": "a calculated one from the Open Quantum Materials Database"}, "ground_state": {"method": "r²SCAN", "program": "dft", "energy_above_hull_meV_per_atom": 83, "band_gap_eV": 0.0, "band_gap_with_spin_orbit_eV": 0.12, "magnetic_order": "none"}, "notes_on_the_results": {"notes": ["The valence and conduction bands overlap, by at least 0.25 eV.", "The remaining notes are on the crystal's structure and ground state.", "The ground state's bands, in r²SCAN, touch or overlap only slightly, and that functional can close a real gap."]}, "run_times": {"this_property": ["HSE06 single point with band energies (3 atoms, 6×6×6 k-mesh, bands at 4 k-points): 9 s on 16 vCPUs (AMD EPYC).", "HSE06+SOC single point with band energies, 3 runs (3 atoms, 6×6×6 k-mesh): from 80 s (bands at 14 k-points) to 1.7 min (bands at 15 k-points) on 16 vCPUs, summing to 4.7 min.", "Together these used 78 vCPU-minutes."]}}